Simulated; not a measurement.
{"step": "SiH4* → SiH3* + H*", "covered_by": "Si*, 12 in the cell, or 8.9 a nm²", "face": "Mo₃Si(110)", "about": "Part of a network of reactions for the thermal atomic layer deposition of Mo3Si on itself. The slab was cut from the crystal at rev-vdW-DF2's lattice (a = 4.891 Å), and is 6.7 Å thick, with its lowest 44% of atoms held and Si outermost. In rev-vdW-DF2 it had the lowest surface energy of 15 endings of 5 low-index faces that aren't polar, each in its smallest cell, at chemical potentials midway between those of the film's equilibria with its two neighbouring solids. In rev-vdW-DF2's tests of this slab with Cl, CO and an adatom, a finer k-mesh than the energies' moved an energy of adsorption by up to 0.008 eV (0.5%), a wider cell (where the site was the same) by 0.005 eV (0.3%), and more held layers by 0.05 eV (3.1%), where the percentages are of those energies' mean size.", "method": "Plane-wave PAW DFT in our DFT code. rev-vdW-DF2 made the structures and vibrations, from starts that learned potentials proposed, and r²SCAN+rVV10, optB88-vdW and RPBE are single points on those structures. optB88-vdW is close kin to rev-vdW-DF2, so their agreement shows little. RPBE has no dispersion, so it binds large fragments too weakly, to the slab and to each other. A star marks what is adsorbed. Energies are electronic, with no zero-point energy unless they say so. PET-MAD ran with D3 dispersion. The slab is Mo48Si24, with its lowest 32 atoms held, in a cell of 1.35 nm² by 25 Å, with a dipole correction. Its k-mesh is 2×2 shifted for structures and 3×3 shifted for energies, which are extrapolated from a Gaussian smearing of 0.2 eV. Each energy had a search for lower electronic states. rev-vdW-DF2's also tested for a magnet, and the other methods have spin only where it found one. In a bond or a structure the slab's atoms are marked (s) and the layer's (l), and z is from the slab's highest atom under the layer alone. Atoms count as bonded within 1.22 times the sum of their covalent radii plus 0.1 Å, and hollows of different stacking aren't told apart. Wavenumbers are with the slab held still, so by the reduced mass the stretch of a bond to one of its atoms is too low, by up to about half where that atom is much the lighter. The layer is held still too, so the stretch of a heavy atom's bond to one of its light atoms can be several times too low. The layer serves as the surface. Its atoms stay near their places in the lowest arrangement found in which all touch the slab, and none of the slab's moves by over about 1.8 Å. Each energy is taken against that layer alone. Whatever the equation names is added to the whole layer. Whether such a layer would form, or last at a process's temperature, isn't tested here. Each reactant and product is at its lowest found, in a cell of its own with the whole layer. But SiH4* was sought by landing the free molecule, so a lower form may lie behind a barrier. A path may pass through such a form, and the values still count from the given one.", "the_layer_alone_in_rev-vdW-DF2": {"copies_by_their_bonds": {"Si to 3 Mo and 2 Si": 6, "Si to 2 Mo and 2 Si": 4, "Si to 3 Mo and 1 Si": 2}, "contacts_of_bonding_length_between_copies": {"Si–Si": 9}}, "search": "The learned potential PET-MAD began 18 scans and 40 guesses with the bonds half made, and refined the lowest. DFT tried 3 of its lowest paths, and a lower one may exist. Moves between sites are taken to be faster than the step.", "known_errors": ["Against 15 barriers of small molecules on Ru, Rh, Ir and NiAl, derived from measurements (three are those of functionals that match molecular beams, one of them RPBE), the mean absolute error was 0.41 eV (46% of the mean size) in rev-vdW-DF2, 0.50 (55%) in r²SCAN+rVV10, 0.35 (39%) in optB88-vdW and 0.16 (18%) in RPBE. On average rev-vdW-DF2 put the 7 from the gas 0.56 eV (77%) too low, the 5 splittings on the surface 0.29 eV (31%) too low and the 3 recombinations 0.28 eV (22%) too high. In rev-vdW-DF2, 29 differences between them of over 0.2 eV (0.87 on average) were 58% off, and 86% had the right sign. So rev-vdW-DF2 missed our pass mark (0.2 eV and 25%, with differences under 50% off and 85% right in sign). RPBE met it. Trends between faces are barely tested. No measured case had a halogen, a precursor or a large ligand, or was on Mo or a silicide.", "That check is of clean faces. Among spectators only two values were checked, water's binding among O on Ru and CO's barrier to burning among O on Rh (with 0.44 of a layer, against the measured 0.5), and the mean absolute error was 0.18 eV (20% of the mean size) in rev-vdW-DF2, 0.33 (37%) in r²SCAN+rVV10, 0.18 (21%) in optB88-vdW and 0.27 (30%) in RPBE. These are too few for a pass.", "A lower arrangement may exist. A fragment that is no step's reactant has seldom had such a start.", "Of 161 random states and tops on covered faces, a search twice as long from another seed found one lower by over 0.1 eV for 29 (18%), by 1.12 eV at most, and only a higher one for 25. It found one for 1 of the 2 that had none.", "In 14 random cases with no spin in the narrower cells, VASP's r²SCAN+rVV10 gave the saddles' heights over their two ends within 0.008 eV of this program's on average (1.0% of their mean size), and 0.04 eV at worst."], "outcome": "The top is a saddle that was converged on DFT's forces, with a negative curvature along its mode. DFT relaxations from its two sides gave the structures before and after it. Those could stop at 0.05 eV/Å, so either may be a shelf and no true minimum.", "top_above_the_reactants_eV": {"covered": {"rev-vdW-DF2": 0.51, "r²SCAN+rVV10": 0.43, "optB88-vdW": 0.6, "RPBE": 0.52, "range": "0.17 eV, 33% of their mean size (0.17 eV without RPBE)"}, "clean": {"rev-vdW-DF2": 0.2, "r²SCAN+rVV10": 0.23, "optB88-vdW": 0.21, "RPBE": 0.2}}, "top_above_the_free_molecule_eV": {"covered": {"rev-vdW-DF2": 0.23, "r²SCAN+rVV10": 0.16, "optB88-vdW": 0.26, "RPBE": 0.64, "range": "0.48 eV, 149% of their mean size (0.10 eV without RPBE)", "signs": "agree"}, "clean": {"rev-vdW-DF2": -1.19, "r²SCAN+rVV10": -1.29, "optB88-vdW": -1.05, "RPBE": -0.63}}, "top_above_the_products_eV": {"covered": {"rev-vdW-DF2": 1.37, "r²SCAN+rVV10": 1.59, "optB88-vdW": 1.41, "RPBE": 1.4, "range": "0.22 eV, 15% of their mean size (0.22 eV without RPBE)"}, "clean": {"rev-vdW-DF2": 0.07, "r²SCAN+rVV10": 0.17, "optB88-vdW": -0.04, "RPBE": -0.03}}, "reaction_energy_eV": {"covered": {"rev-vdW-DF2": -0.86, "r²SCAN+rVV10": -1.16, "optB88-vdW": -0.81, "RPBE": -0.88, "range": "0.35 eV, 38% of their mean size (0.35 eV without RPBE)", "signs": "agree"}, "clean": {"rev-vdW-DF2": 0.13, "r²SCAN+rVV10": 0.06, "optB88-vdW": 0.25, "RPBE": 0.23}}, "rise_of_the_top_from_the_clean_face_eV": {"rev-vdW-DF2": 1.42, "r²SCAN+rVV10": 1.44, "optB88-vdW": 1.31, "RPBE": 1.28, "range": "0.16 eV, 12% of their mean size (0.13 eV without RPBE)", "signs": "agree"}, "rates": {"about": "By transition-state theory, at kT/h over the highest in free energy of the top and the two sides, with no tunnelling, diffusion or count of equivalent paths. Where two fragments meet, a constant is per site, and is to be multiplied by both coverages. The adsorbate's atoms vibrate harmonically on a rigid slab, with imaginary modes and those under 50 cm⁻¹ raised to that, which understates the entropy of what is loosely bound. They leave out the layer's own vibrations and the entropy of its arrangements.", "°C": [200, 300, 400], "forward": {"rev-vdW-DF2_zero_point_change_to_the_top_eV": -0.07, "rev-vdW-DF2_prefactor_over_the_top_at_300_°C_per_s": "1.1e+11", "log10_rate_constant_per_s": {"rev-vdW-DF2": [6.5, 7.2, 7.8], "r²SCAN+rVV10": [7.3, 8.0, 8.4], "optB88-vdW": [5.4, 6.4, 7.1], "RPBE": [6.4, 7.2, 7.7], "range": [1.9, 1.6, 1.3], "range_without_RPBE": [1.9, 1.6, 1.3]}}, "backward": {"rev-vdW-DF2_zero_point_change_to_the_top_eV": -0.07, "rev-vdW-DF2_prefactor_over_the_top_at_300_°C_per_s": "2.7e+12", "log10_rate_constant_per_s": {"rev-vdW-DF2": [-1.4, 1.1, 2.8], "r²SCAN+rVV10": [-3.7, -0.9, 1.1], "optB88-vdW": [-1.8, 0.7, 2.5], "RPBE": [-1.7, 0.8, 2.6], "range": [2.3, 2.0, 1.7], "range_without_RPBE": [2.3, 2.0, 1.7]}}, "from_the_gas": {"about": "Of an ideal gas that is trapped at every collision, and then either leaves or takes this step, on 15 sites a nm².", "collisions_per_site_and_s_at_10_Pa": [14000.0, 13000.0, 12000.0], "log10_chance_per_collision": {"rev-vdW-DF2": [-4.6, -4.1, -3.8], "r²SCAN+rVV10": [-3.9, -3.5, -3.3], "optB88-vdW": [-4.9, -4.4, -4.0], "RPBE": [-9.0, -7.8, -6.9], "range": [5.1, 4.3, 3.6], "range_without_RPBE": [1.0, 0.9, 0.7]}}}, "in_rev-vdW-DF2": {"apart": {"SiH4*": "no bond to the slab", "H*": "H to 1 Si", "SiH3*": "Si to 1 Si"}, "along_the_path": {"before": {"eV_against_the_top_on_the_structures_mesh": -0.42, "parting_Si1–H3_Å": 1.5, "bonded": "no bond to the slab"}, "top": {"eV_against_the_top_on_the_structures_mesh": 0.0, "parting_Si1–H3_Å": 1.71, "bonded": "Si to 1 Si; H to 1 Si"}, "after": {"eV_against_the_top_on_the_structures_mesh": -0.71, "parting_Si1–H3_Å": 3.32, "bonded": "Si to 1 Si; H to 1 Si"}}, "at_the_top": {"bonds_to_the_slab_Å": {"Si1–Si(l)": [2.64], "H3–Si(l)": [1.8]}, "own_bonds_Å": {"Si1–H2": 1.51, "Si1–H3": 1.71, "Si1–H4": 1.5, "Si1–H5": 1.49}, "bader_charge_e": -0.16, "bader_charges_e": {"Si1": 2.25, "H2": -0.63, "H3": -0.5, "H4": -0.64, "H5": -0.64}, "work_function_eV": {"the_layer_alone": 4.97, "with_it": 4.94}, "wavenumbers_cm-1": "351i 66 116 166 345 420 584 718 846 874 923 1139 2058 2074 2162", "structure_Å": "Si1 0.00 0.00 3.54; H2 1.02 1.01 4.00; H3 -0.52 1.20 2.44; H4 0.81 -1.27 3.45; H5 -1.06 -0.14 4.57; Si(l) -1.31 -0.93 1.44; Si(l) -0.55 2.17 0.93"}}, "notes": ["SiH4* is bound differently on the clean face (Si to 2 Mo and 2 Si; H to 1 Mo (×2)), so the two faces' values are of unlike states.", "SiH4* is taken as it lands from the gas, with no full bond from its Si to the slab. A form with one may be much lower, and may be the one in which it lands on another face.", "Where a top lies below the reactants or the products, the barrier is only the rise to the higher of those.", "In RPBE the reactant lies above the free molecule at this structure, so barriers and rates from that state mean little there."], "run_times": ["a search for a fragment's layers with the learned potential PET-MAD (104 atoms): 2,033 s on 16 vCPUs (AMD EPYC).", "anneals by molecular dynamics, and relaxations with a learned potential, and not DFT (84 atoms): 94 s on one shared H100.", "relaxations with a learned potential, and not DFT (84 atoms): 1 s on one shared H100.", "rev-vdW-DF2 relaxation of a slab in our DFT code, 4 runs (84 atoms): 54 to 101 s each on 16 vCPUs (AMD EPYC).", "rev-vdW-DF2 single point on a slab in our DFT code, with a search for lower electronic states, 4 runs (84 to 89 atoms): 22 to 727 s each on 16 vCPUs (AMD EPYC, Intel Xeon).", "a search for a fragment's poses with the learned potential PET-MAD (89 atoms): 194 s on 16 vCPUs (AMD EPYC).", "a search for a step's saddles with the learned potential PET-MAD (89 atoms): 976 s on 16 vCPUs (AMD EPYC).", "rev-vdW-DF2 search for a saddle and its ends in our DFT code, with the learned potential PET-MAD choosing the steps (89 atoms): 1,354 s on 16 vCPUs (Intel Xeon).", "r²SCAN+rVV10 single point on a slab in our DFT code, with a search for lower electronic states, 2 runs (84 to 89 atoms): 233 to 374 s each on 16 vCPUs (Intel Xeon).", "optB88-vdW single point on a slab in our DFT code, with a search for lower electronic states, 2 runs (84 to 89 atoms): 50 to 70 s each on 16 vCPUs (AMD EPYC, Intel Xeon).", "RPBE single point on a slab in our DFT code, with a search for lower electronic states, 2 runs (84 to 89 atoms): 42 to 61 s each on 16 vCPUs (AMD EPYC, Intel Xeon).", "rev-vdW-DF2 force constants of an adsorbate by finite differences in our DFT code (89 atoms): 369 s on 16 vCPUs (AMD EPYC)."]}